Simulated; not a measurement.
{"formula": "Li2BaSnTe4", "space_group": "I-42m", "property": "orbital make-up of the electronic states", "method": {"name": "r²SCAN+rVV10, with Löwdin's projections of the states", "program": "our DFT code", "known_error": "In our tests on 61 crystals, our DFT code and VASP agreed within 0.05 eV on a centre and 1 point on a share nine times in ten, but another choice of orbitals often changes a share by 10 to 60% of itself, and typically moves a centre by 0.1 eV, or by 0.3 for an early metal's d and 0.7 for a metal's p."}, "notes": ["Our DFT code projects the states on free atoms' orbitals, made orthogonal by Löwdin's method, and our own script averages over energy, so counts and shares are approximate.", "A shell's centre is the mean energy of the middle 80% of its filled states, over all its element's atoms, and its marks are the means around their 10% and 90% points. Its count includes its share of the bonds, so a formally empty shell has one too.", "Energies are from the valence-band top, and states are counted down to −17 eV. A shell may have gaps between its marks, so its centre is a mean and needn't be a level. Weight in a distant band can pull a mark far out, and the centre too.", "The shares of the highest filled and the lowest empty state are means over any states that are degenerate with them. Those within 0.3 eV can differ, since a flatter band nearby can outweigh that state.", "The rest of the states lies in shells that aren't named, such as most elements' outer s, or in no orbital, as between the atoms. Most metals' empty p shells aren't projected on, so their neighbours' counts and shares take in part of that weight.", "The empty d shell of Ba is projected on for the shares, and not for the counts.", "The d shell of Ba is wide enough to take in part of the neighbours' states, so its weight in the filled states can be too high.", "These states are calculated without spin–orbit coupling, which would split Ba 5p, Sn 5p and Te 5p.", "The remaining notes are on the crystal's structure and ground state.", "Without spin–orbit coupling, a narrow gap in r²SCAN+rVV10 of a compound of Sb, Te, Hg or Tl can be too wide as well as too narrow."], "structure": {"cell": {"a": 7.72, "c": 8.914}, "sites": [["Li", "4d", 0, 0.5, 0.25], ["Ba", "2a", 0, 0, 0], ["Sn", "2b", 0, 0, 0.5], ["Te", "8i", 0.2065, 0.2065, 0.3238]], "relaxed_in": "r²SCAN+rVV10", "starting_structure": "a calculated one, made by putting other elements into a structure from the Materials Project or the Crystallography Open Database and relaxing it with the learned potential PET-OMat"}, "values": {"filled_shells": {"Ba 5p": {"electrons_per_atom": 6.0, "centre_eV": -13.19, "lower_mark_eV": -13.3, "upper_mark_eV": -12.8}, "Sn 5s": {"electrons_per_atom": 1.4, "centre_eV": -7.88, "lower_mark_eV": -11.4, "upper_mark_eV": -6.0}, "Sn 5p": {"electrons_per_atom": 2.3, "centre_eV": null, "lower_mark_eV": null, "upper_mark_eV": -1.8}, "Te 5s": {"electrons_per_atom": 1.8, "centre_eV": -10.5, "lower_mark_eV": -11.4, "upper_mark_eV": -7.8}, "Te 5p": {"electrons_per_atom": 4.9, "centre_eV": -1.81, "lower_mark_eV": -3.8, "upper_mark_eV": -0.7}}, "shares_within_0.3_eV_of_the_valence_band_top_percent": {"Te 5p": 97, "Sn 5p": 1, "the rest": 2}, "shares_within_0.3_eV_of_the_conduction_band_bottom_percent": {"Te 5p": 46, "Sn 5s": 32, "Ba 5d": 16, "the rest": 6}, "shares_of_the_highest_filled_state_percent": {"Te 5p": 99, "the rest": 1}, "shares_of_the_lowest_empty_state_percent": {"Te 5p": 42, "Sn 5s": 34, "Ba 5d": 19, "the rest": 5}}, "ground_state": {"method": "r²SCAN+rVV10", "program": "our DFT code", "energy_above_hull_meV_per_atom": 2, "magnetic_order": "none"}, "notes_on_the_results": {"notes": ["Part of Sn 5p lies far down, among the s bands, which pull its lower mark down to −10.5 eV, and can pull its centre too, which comes out at −4.35 eV, so neither is given as a value.", "The highest energy at which Ba 5p holds most of the states is −13.12 eV, and the next band begins 1.35 eV above that."]}, "run_times": {"this_property": ["Our DFT code, r²SCAN+rVV10 single point with density of states, 2 runs (8 atoms, 6×6×6 k-mesh, 10×10×10 k-mesh for the density of states): 25 to 28 s each on 16 vCPUs (AMD EPYC).", "Of these, the runs added for the analysis of the shells (methods run: r²SCAN+rVV10) used 7.5 vCPU-minutes.", "Of these, the runs added for the analysis of the band edges (methods run: r²SCAN+rVV10) used 6.7 vCPU-minutes.", "A calculation may also rest on runs that weren't added for it."]}}